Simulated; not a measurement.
{"formula": "V4Ru5In", "space_group": "P4/mmm", "property": "relaxed structure and formation energy", "method": {"name": "r²SCAN", "program": "dft", "known_error": "On magnetic metals in our tests, it missed measured formation enthalpies by 0.08 eV per atom and volumes by 2% on average. Its competing phases and elements may have used any of our builds. Put on one zero, their energies agreed within 0.13 meV per atom in nine of ten, but about one magnetic run in fifty ended in another state."}, "notes": ["A learned potential took the relaxation's first steps, and DFT finished it. No distortion of lower symmetry was looked for, except any that an order of spins or orbitals brings, so the crystal may be unstable against one.", "The hull is built from a list of measured and predicted phases of these elements, in the same method. Most of those were relaxed by a learned potential and then loosely by DFT, which in a few left the potential's cell as it was.", "In our tests the cohesive energies of 22 transition metals missed by 0.4 eV per atom on average, and a compound carries its elements' errors in proportion.", "The states at the Fermi level are averaged over about 0.1 eV.", "A label such as V1 counts that element's sites, in the structure's order.", "The formation energy is relative to bcc V, hcp Ru and tetragonal In.", "Our list of phases has no other structure of this formula, so none was compared.", "r²SCAN can give a metal moments that are too large, or that the real one lacks, and can choose the wrong order."], "caution": "Some of these results are doubtful; see the notes after them.", "structure": {"cell": {"a": 3.004, "c": 15.581}, "sites": [["V", "2g", 0, 0, 0.0962], ["V", "2g", 0, 0, 0.2907], ["Ru", "1c", 0.5, 0.5, 0], ["Ru", "2h", 0.5, 0.5, 0.1887], ["Ru", "2h", 0.5, 0.5, 0.3754], ["In", "1b", 0, 0, 0.5]], "relaxed_in": "r²SCAN", "before_relaxation": {"source": "a calculated one from the Alexandria database", "space_group": "P4/mmm", "cell": {"a": 3.008, "c": 15.861}, "sites": [["V", "2g", 0, 0, 0.0961], ["V", "2g", 0, 0, 0.2894], ["Ru", "1c", 0.5, 0.5, 0], ["Ru", "2h", 0.5, 0.5, 0.1873], ["Ru", "2h", 0.5, 0.5, 0.3745], ["In", "1b", 0, 0, 0.5]]}}, "values": {"formation_energy_eV_per_atom": -0.308, "energy_above_hull_meV_per_atom": 6, "cohesive_energy_eV_per_atom": 5.56, "band_gap_eV": 0.0, "states_at_fermi_level_per_eV_per_atom": 0.85, "unenhanced_sommerfeld_coefficient_mJ_per_K2_per_mol_of_atoms": 2.0, "density_g_per_cm3": 9.73, "volume_Å3_per_atom": 14.06, "magnetic_order": "ferromagnetic", "kind_of_order_is_decided_in_this_method": false, "net_moment_μB_per_formula_unit": 2.12, "dimensions_of_bonding": 3, "is_polar": false, "nearest_neighbours_Å": {"V–Ru": 2.5, "Ru–In": 2.88}, "neighbours": {"V1": "8 Ru (4 at 2.57 and 4 at 2.60 Å) and 6 V (5 at 3.00 and 1 at 3.03 Å)", "V2": "8 Ru (4 at 2.50 and 4 at 2.65 Å) and 5 V (4 at 3.00 and 1 at 3.03 Å)", "Ru1": "8 V at 2.60 Å and 6 Ru (2 at 2.94 and 4 at 3.00 Å)", "Ru2": "8 V (4 at 2.57 and 4 at 2.65 Å) and 6 Ru (1 at 2.91, 1 at 2.94 and 4 at 3.00 Å)", "Ru3": "4 V at 2.50 Å, 4 In at 2.88 Å and 5 Ru (1 at 2.91 and 4 at 3.00 Å)", "In": "8 Ru at 2.88 Å and 4 In at 3.00 Å"}, "shortest_distances_of_other_pairs_Å": {"V–In": 3.26}, "lowest_mixture_of_other_formulas": [{"formula": "V2Ru3In", "space_group": "P4/mmm", "share_of_atoms": 0.6, "formation_energy_eV_per_atom": -0.305, "structure_is_from": "Alexandria"}, {"formula": "V5Ru3", "space_group": "Cmmm", "share_of_atoms": 0.2, "formation_energy_eV_per_atom": -0.367, "structure_is_from": "Alexandria"}, {"formula": "V3Ru5", "space_group": "Pbam", "share_of_atoms": 0.2, "formation_energy_eV_per_atom": -0.29, "structure_is_by_analogy": true}], "energy_above_that_mixture_meV_per_atom": 6}, "notes_on_the_results": {"notes": ["The relaxed crystal is itself among the listed phases, one from Alexandria.", "The magnetic order is undecided, since the lowest states are too close to rank with confidence."]}, "run_times": {"relaxation_and_ground_state": ["The learned potential PET-OMat, first guess at the structure, which DFT may not use (10 atoms): 16 s on 4 vCPUs (AMD EPYC).", "r²SCAN single point, 11 runs (10 atoms): from 11 s (64 k-points, spin-polarised) to 1.7 min (324 k-points, spin-polarised, light settings) on 4 vCPUs (AMD EPYC), summing to 6.2 min.", "r²SCAN single point, 7 runs (spin-polarised): from 13 s (10 atoms, 676 k-points) to 42 s (20 atoms, 200 k-points, light settings) on 16 vCPUs (AMD EPYC), summing to 2.7 min.", "r²SCAN relaxation, 2 runs (spin-polarised): 17 s (10 atoms, 324 k-points, 6 steps) and 47 s (20 atoms, 338 k-points, 3 steps) on 16 vCPUs (AMD EPYC).", "r²SCAN single point, 16 runs (spin-polarised, light settings): from 35 s to 2.5 min (both of those: 20 atoms, 200 k-points) on 16 vCPUs (AMD EPYC), summing to 18 min.", "r²SCAN single point with band energies (10 atoms, 676 k-points, bands at 169 k-points, spin-polarised): 21 s on 16 vCPUs (AMD EPYC).", "Together these used 6.4 vCPU-hours."]}}